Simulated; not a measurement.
{"formula": "Ni3Cu2Zn2", "space_group": "C2/m", "property": "plasma frequency and Fermi velocity", "method": {"name": "r²SCAN", "program": "The DFT code and BoltzTraP2 26.3.1", "known_error": "In our tests on 28 metals, its plasma frequencies missed the measured ones by 13% in the median and were mostly too high, most of all in the magnets Fe and FeSn, at 1.7 and 2.6 times the measured."}, "notes": ["BoltzTraP2 interpolated the bands from 1897 irreducible k-points. The sums over the Fermi surface are at 300 K, without spin–orbit coupling. The plasma frequency is Drude's, unscreened. All electrons are taken to have one mean free path λ, which isn't calculated. Correlations that make electrons heavier are left out."], "structure": {"cell": {"a": 10.796, "b": 2.553, "c": 6.197, "beta": 110.72}, "sites": [["Ni", "2a", 0, 0, 0], ["Ni", "4i", 0.288, 0, 0.8573], ["Cu", "4i", 0.1429, 0, 0.425], ["Zn", "4i", 0.4226, 0, 0.2727]], "relaxed_in": "r²SCAN", "starting_structure": "a calculated one from the Alexandria database"}, "values": {"plasma_frequency_eV": 5.39, "rms_fermi_velocity_1e5_m_per_s": 4.57, "resistivity_times_mean_free_path_1e-16_ohm_m2": 8.15, "lowest_plasma_frequency_eV": 5.27, "highest_plasma_frequency_eV": 5.5, "resistivity_times_mean_free_path_along_best_axis_1e-16_ohm_m2": 7.05, "resistivity_times_mean_free_path_along_worst_axis_1e-16_ohm_m2": 9.2}, "ground_state": {"method": "r²SCAN", "program": "dft", "energy_above_hull_meV_per_atom": 71, "magnetic_order": "none"}, "notes_on_the_results": {"notes": ["The plasma frequency is 5.50 eV along b, 5.38 at 3° from the normal to the bc plane and 5.27 at 3° from c, with a root mean square of 5.39. On their own k-mesh, these sums have 0.61 states per eV and atom at the Fermi level.", "The resistivity times λ is 7.05 × 10⁻¹⁶ Ω m² along b, 8.52 normal to the bc plane and 9.20 along c, with a harmonic mean of 8.15."]}, "run_times": {"this_property": ["r²SCAN single point with band energies, 6 runs (7 atoms, 525 k-points): from 8 s (bands at 700 k-points) to 21 s (bands at 949 k-points) on 16 vCPUs, summing to 96 s.", "BoltzTraP2, band interpolation and Boltzmann transport, 3 runs (7 atoms, 9 bands): from 15 s (262 irreducible k-points) to 39 s (1,897 irreducible k-points) on 4 vCPUs (Intel Xeon), summing to 72 s.", "Together these used 30 vCPU-minutes."]}}